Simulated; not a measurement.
{"formula": "YNi4Au3O12", "space_group": "Im-3", "property": "Mössbauer parameters", "of": {"nucleus": "197Au"}, "method": {"name": "r²SCAN", "program": "dft", "known_error": "Those of linear gold(I) were 11 to 38% too small, and those of square-planar gold(III) up to 1.9 mm/s off, most of all where the measured one is near zero. These runs use the DFT code's usual PAW data, as the ground state did."}, "notes": ["The hyperfine field rests on the calculated magnetic order, leaves out its orbital and dipolar parts, which can be as large, and isn't given as a value. It has hardly been tested at this nucleus, and may be several times off.", "Spin–orbit coupling is left out, which can move the gradients at and beside Au. In our tests it moved some heavy elements' by next to nothing, and Bi's in Bi₂Se₃ by over half.", "The gradients are those of the magnetic state, whose order, uneven filling of the orbitals or slight distortion can give a site a gradient or an asymmetry that the structure's symmetry forbids.", "The remaining notes are on the crystal's structure and ground state.", "r²SCAN+U can choose the wrong magnetic order, or give one to a crystal that really has none."], "caution": "The crystal's structure or ground state is in some doubt; see the notes after the results.", "values": {"sites": {"Au": {"isomer_shift_mm_per_s": null, "quadrupole_splitting_mm_per_s": -1.28, "Vzz_1e21_V_per_m2": -12.0, "asymmetry": 0.21, "Vzz_axis": "along ⟨100⟩", "contact_hyperfine_field_T": null}}}, "structure": {"cell": {"a": 7.415}, "sites": [["Y", "2a", 0, 0, 0], ["Ni", "8c", 0.25, 0.25, 0.25], ["Au", "6b", 0, 0.5, 0.5], ["O", "24g", 0, 0.174, 0.2938]], "relaxed_in": "r²SCAN+U (U = 2.4 eV on Ni)", "starting_structure": "a calculated one from the Open Quantum Materials Database"}, "ground_state": {"method": "r²SCAN+U", "program": "dft", "energy_above_hull_meV_per_atom": 0, "magnetic_order": "ferromagnetic"}, "notes_on_the_results": {"notes": ["The parameters are for atoms at rest. Velocities are for the γ ray of 77.3 keV. They are calculated without the U, on the structure and in the magnetic order that r²SCAN+U gave. The splitting has the sign of eQVzz, for the ground level's tabulated quadrupole moment Q of +547 mb (Stone, IAEA, INDC(NDS)-0833, 2021).", "At Au the isomer shift comes out as +0.98 mm/s.", "At Au the calculation gives a contact hyperfine field of +14.2 T, counted as positive along the crystal's net spin moment.", "By Löwdin's projections in the DFT code, Au's d orbitals hold 8.98 electrons, and dxy + dx²−y² − (dxz + dyz)/2 − dz² is +0.40, with z along the axis of Vzz. These counts move charge from anions to cations, so they compare only between sites with like neighbours, and to about 0.03 electron. A positive imbalance makes Vzz more positive, but uneven p orbitals, which aren't counted, often outweigh it.", "The isomer shift is against a source in Pt, from the density at the nucleus by a straight line that is fitted to the measured shifts of 12 sites. It misses those by nearly a fifth of their range, so the shift isn't given as a value.", "The remaining notes are on the crystal's structure and ground state.", "The Ni ions lie on a symmetry axis and, by a rough count from the net moment, may have their d level partly filled, and no run started from a Jahn–Teller distortion that alternates from ion to ion. So r²SCAN+U could have missed a gap that needs such a distortion, or an order of the orbitals or charges.", "The electrons with a U may settle in several states, and this is the lowest that a search found in this cell.", "The crystal comes out as a metal with its U, which suits insulators: a U favours moments, and an order of charges or orbitals that would open a gap can be missed."]}, "run_times": {"this_property": ["r²SCAN single point with electric field gradients (20 atoms, 864 k-points, spin-polarised): 5.6 min on 4 vCPUs (Intel Xeon).", "r²SCAN single point with electric field gradients on a coarser k-mesh as a check (20 atoms, 8×8×8 k-mesh, spin-polarised): 1.8 min on 4 vCPUs (Intel Xeon).", "r²SCAN single point (20 atoms, 4×4×4 k-mesh, spin-polarised): 25 s on 4 vCPUs (AMD EPYC).", "r²SCAN single point, 2 runs (20 atoms, 8×8×8 k-mesh, spin-polarised): 24 to 27 s each on 16 vCPUs (AMD EPYC).", "Together these used 45 vCPU-minutes."]}}